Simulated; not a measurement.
{"conductor": "Mo (bcc)", "boundary": "Σ3 (110) twist boundary", "disorientation_deg": 60.0, "guest": "N", "series": ["The resistance that guests add to the Σ3 (110) twist boundary of Mo (bcc)", "The resistance that N adds to conductors' grain boundaries"], "method": "Landauer transmission at zero bias between two semi-infinite perfect crystals, from plane-wave PAW DFT in our DFT code, in r²SCAN, PBEsol and LAK (the meta-GGA of Lebeda, Aschebrock and Kümmel), all on one structure. The junction's potential comes from a slab of 70 atoms, with about 15 Å or more of each crystal, k-points that span 38 Å or more, a Gaussian smearing of 0.1 eV and no search for lower electronic states. Each crystal's potential comes from a bulk run of its own. The plane waves fade out smoothly around 510 eV in r²SCAN, 480 eV in PBEsol and 570 eV in LAK. The conductance per area, G, is averaged over the electrons' energies at 300 K, with the atoms at rest, and is summed over 1,499 inequivalent k-points in r²SCAN, which the program refined. With G₁ and G₂ the perfect crystals' ballistic conductances, the specific resistance is 1/G − (1/G₁ + 1/G₂)/2, a formula that takes the arriving electrons' directions to be randomised. 1 fΩ m² is 10⁻¹⁵ Ω m². Those sizes and methods are of the cell with 4.75 guests per nm². The clean boundary has the same cutoffs, in its own repeat.", "structure_found_by": "The clean boundary is flat, ordered and at 0 K. 2,604 trials on interatomic potentials, ranked by the learned potential PET-MAD, proposed its forms. r²SCAN relaxed the best in a periodic bicrystal, whose boundaries are about 15 Å apart, and this is the lowest that ended soundly, or the simplest that ties with it. It was then set between two perfect crystals at r²SCAN's lattice, which were held at the offset of that bicrystal's grains, and r²SCAN relaxed the 20 Å between them again, in a slab with about 7 Å or more of each. At 1.19 guests per nm², a learned potential proposed the guest's sites, r²SCAN relaxed 7 of them, and the lowest sound one was taken. Each denser cell starts from that site in a smaller repeat, with no new search, so it needn't be the lowest form at its coverage, and whether it would form wasn't calculated. Every cell was relaxed as a bicrystal with guests at one of its two boundaries, whose grains could part and slide, and then between perfect crystals as the clean one was. The guests are an ordered array, and not a random one. The dilute guest had no moment over 0.1 μB, so no cell has spin.", "tests": "On 15 ordered grain boundaries in 11 conductors, 25 Å of each crystal in the slab changed the resistance by at most 0.5%. Relaxing a region about 10 Å thicker around each of those boundaries changed its resistance by at most 2%. As a second code, SIESTA with TBtrans repeated 200 of our smaller ordered boundaries in PBEsol, on the same structures and by the same formula. Of those, 95 had a guest, and 183 were drawn at random. It gave no result on 2 more. Our DFT code's whole resistance differed from SIESTA's by a median 1.3%, and by at most 20%. In seven null tests, in which the guest was the host's own atom in a shaken supercell, the resistance came within 1.5% of the clean boundary's, and our margin for a real change is twice that. Without the refined run, what the guests add in the main method moved by a median 0.2% of the clean boundary's resistance, and by at most 3%, in 51 cells of 19 cases. A null test at copper's coherent twin was then 3.6% off, so without that run the margin is 7% at a boundary that reflects under a tenth.", "lab_check": "We found no usable measurement of what a known amount of an impurity adds to a boundary's resistance. On elemental metals' clean boundaries this method missed its lab check, as in earlier studies, since real polycrystals resisted up to several times as much.", "the_dilute_site": {"about": "In r²SCAN, PBEsol and RPBE, on r²SCAN's structures, scaled to each method's lattice, at a fixed length and at 0 K. A negative energy favours the boundary over the guest's lowest site in the bulk. In 20 tests, twice the area moved such an energy by about 0.04 eV on average (3 to 6% of the mean size), and by 0.2 eV at most. The lab check above isn't of these energies.", "sort": "an added atom", "distance_from_the_boundary's_plane_A": 0.02, "segregation_energy_eV": {"r²SCAN": -1.38, "PBEsol": -1.35, "RPBE": -1.26}}, "by_coverage": [{"guests_per_nm2": 1.19, "guests'_spacing_along_their_rows_and_between_those_A": [9.5, 8.9], "doubts": ["Some of these results are doubtful; see the notes after them."], "results": {"r²SCAN": {"specific_resistance_fOhm_m2": 0.825, "conductance_per_fOhm_m2": 0.5919, "perfect_crystal's_ballistic_conductance_per_fOhm_m2": 1.16, "percent_of_channels_reflected": 48.8, "percent_that_must_reflect_for_want_of_a_channel_at_the_same_wavevector_of_this_cell": 7.0, "program's_estimate_of_the_k_sum's_error_in_the_conductance_percent": 0.7}, "PBEsol": {"specific_resistance_fOhm_m2": 0.794, "conductance_per_fOhm_m2": 0.6139, "perfect_crystal's_ballistic_conductance_per_fOhm_m2": 1.2, "percent_of_channels_reflected": 48.7, "percent_that_must_reflect_for_want_of_a_channel_at_the_same_wavevector_of_this_cell": 6.0, "program's_estimate_of_the_k_sum's_error_in_the_conductance_percent": 0.7}, "LAK": {"specific_resistance_fOhm_m2": 0.867, "conductance_per_fOhm_m2": 0.5661, "perfect_crystal's_ballistic_conductance_per_fOhm_m2": 1.11, "percent_of_channels_reflected": 49.1, "percent_that_must_reflect_for_want_of_a_channel_at_the_same_wavevector_of_this_cell": 7.0, "program's_estimate_of_the_k_sum's_error_in_the_conductance_percent": 0.7}}, "clean_boundary's_specific_resistance_fOhm_m2": {"r²SCAN": 0.76, "PBEsol": 0.741, "LAK": 0.792}, "added_resistance_fOhm_m2": {"r²SCAN": 0.065, "PBEsol": 0.052, "LAK": 0.075}, "added_as_percent_of_the_clean": {"r²SCAN": 9, "PBEsol": 7, "LAK": 9}, "agreement": "All 3 methods with a value have it raise the resistance, by 7% to 9%.", "in_r²SCAN": {"guest's_neighbours_within_1.25_times_its_shortest_bonds_A": {"Mo": [2.02, 2.02, 2.06, 2.07, 2.2, 2.2]}, "widening_over_the_clean_boundary_A": 0.05, "grains'_slide_from_the_start_A": 0.03, "largest_change_in_a_distance_under_3.5_A_from_the_start_A": 0.02, "guest's_Bader_charge_e": -1.55}, "notes_on_the_results": {"doubts": ["In r²SCAN and PBEsol and LAK this cell or the clean one lacks the second, refined self-consistent run, so their difference is less sure."]}}, {"guests_per_nm2": 2.37, "guests'_spacing_along_their_rows_and_between_those_A": [5.5, 7.7], "doubts": ["Some of these results are doubtful; see the notes after them."], "results": {"r²SCAN": {"specific_resistance_fOhm_m2": 0.922, "conductance_per_fOhm_m2": 0.5597, "perfect_crystal's_ballistic_conductance_per_fOhm_m2": 1.16, "percent_of_channels_reflected": 51.6, "percent_that_must_reflect_for_want_of_a_channel_at_the_same_wavevector_of_this_cell": 8.0, "program's_estimate_of_the_k_sum's_error_in_the_conductance_percent": 0.7}, "PBEsol": {"specific_resistance_fOhm_m2": 0.874, "conductance_per_fOhm_m2": 0.5851, "perfect_crystal's_ballistic_conductance_per_fOhm_m2": 1.2, "percent_of_channels_reflected": 51.1, "percent_that_must_reflect_for_want_of_a_channel_at_the_same_wavevector_of_this_cell": 8.0, "program's_estimate_of_the_k_sum's_error_in_the_conductance_percent": 0.7}, "LAK": {"specific_resistance_fOhm_m2": 0.984, "conductance_per_fOhm_m2": 0.5311, "perfect_crystal's_ballistic_conductance_per_fOhm_m2": 1.11, "percent_of_channels_reflected": 52.2, "percent_that_must_reflect_for_want_of_a_channel_at_the_same_wavevector_of_this_cell": 9.0, "program's_estimate_of_the_k_sum's_error_in_the_conductance_percent": 0.8}}, "clean_boundary's_specific_resistance_fOhm_m2": {"r²SCAN": 0.76, "PBEsol": 0.741, "LAK": 0.792}, "added_resistance_fOhm_m2": {"r²SCAN": 0.162, "PBEsol": 0.133, "LAK": 0.192}, "added_as_percent_of_the_clean": {"r²SCAN": 21, "PBEsol": 18, "LAK": 24}, "agreement": "All 3 methods with a value have it raise the resistance, by 18% to 24%.", "in_r²SCAN": {"guest's_neighbours_within_1.25_times_its_shortest_bonds_A": {"Mo": [2.02, 2.02, 2.07, 2.07, 2.18, 2.19]}, "widening_over_the_clean_boundary_A": 0.11, "grains'_slide_from_the_start_A": 0.16, "largest_change_in_a_distance_under_3.5_A_from_the_start_A": 0.12, "guest's_Bader_charge_e": -1.55}, "notes_on_the_results": {"doubts": ["In r²SCAN and PBEsol and LAK this cell or the clean one lacks the second, refined self-consistent run, so their difference is less sure."]}}, {"guests_per_nm2": 4.75, "guests'_spacing_along_their_rows_and_between_those_A": [2.7, 7.7], "doubts": ["Some of these results are doubtful; see the notes after them."], "results": {"r²SCAN": {"specific_resistance_fOhm_m2": 0.94, "conductance_per_fOhm_m2": 0.5544, "perfect_crystal's_ballistic_conductance_per_fOhm_m2": 1.16, "percent_of_channels_reflected": 52.1, "percent_that_must_reflect_for_want_of_a_channel_at_the_same_wavevector_of_this_cell": 11.0, "program's_estimate_of_the_k_sum's_error_in_the_conductance_percent": 0.6}, "PBEsol": {"specific_resistance_fOhm_m2": 0.89, "conductance_per_fOhm_m2": 0.5797, "perfect_crystal's_ballistic_conductance_per_fOhm_m2": 1.2, "percent_of_channels_reflected": 51.6, "percent_that_must_reflect_for_want_of_a_channel_at_the_same_wavevector_of_this_cell": 11.0, "program's_estimate_of_the_k_sum's_error_in_the_conductance_percent": 0.6}, "LAK": {"specific_resistance_fOhm_m2": 1.0, "conductance_per_fOhm_m2": 0.5256, "perfect_crystal's_ballistic_conductance_per_fOhm_m2": 1.11, "percent_of_channels_reflected": 52.7, "percent_that_must_reflect_for_want_of_a_channel_at_the_same_wavevector_of_this_cell": 11.0, "program's_estimate_of_the_k_sum's_error_in_the_conductance_percent": 0.6}}, "clean_boundary's_specific_resistance_fOhm_m2": {"r²SCAN": 0.76, "PBEsol": 0.741, "LAK": 0.792}, "added_resistance_fOhm_m2": {"r²SCAN": 0.18, "PBEsol": 0.149, "LAK": 0.212}, "added_as_percent_of_the_clean": {"r²SCAN": 24, "PBEsol": 20, "LAK": 27}, "agreement": "All 3 methods with a value have it raise the resistance, by 20% to 27%.", "in_r²SCAN": {"guest's_neighbours_within_1.25_times_its_shortest_bonds_A": {"Mo": [2.05, 2.05, 2.13, 2.13, 2.18, 2.18]}, "widening_over_the_clean_boundary_A": 0.22, "grains'_slide_from_the_start_A": 0.3, "largest_change_in_a_distance_under_3.5_A_from_the_start_A": 0.15, "guest's_Bader_charge_e": -1.51}, "notes_on_the_results": {"doubts": ["In r²SCAN and PBEsol and LAK this cell or the clean one lacks the second, refined self-consistent run, so their difference is less sure."]}}], "the_boundary": {"about": "In r²SCAN, for the clean boundary in the periodic bicrystal. A bond joins atoms within 3.8 Å. An atom is disturbed if its neighbours lie, as a root mean square, over a tenth of the shortest bond from their places in either grain.", "lattice_constants_A": [3.151, 3.151, 3.151], "energy_J_m2": 0.673, "excess_volume_A3_per_A2": 0.07, "repeat's_area_A2": 21.1, "the_boundary's_plane_is": "no mirror or glide plane", "disturbed_atoms_per_nm2": 28.5, "net_bonds_missing_per_nm2": 0.0, "shortest_distances_A": {"bicrystal": {"Mo–Mo": 2.7}, "bulk": {"Mo–Mo": 2.73}}}, "structure_at_4.75_guests_per_nm2": {"guest's_place_among_the_atoms_between_counted_from_0": 15, "repeat_in_the_plane_A": [[7.7178, 0.0, 0.0], [0.0, 2.7287, 0.0]], "lower_crystal": {"fills_the_heights_below_A": 3.388, "vectors_A": [[0.0, -2.7287, 0.0], [2.5726, 0.9096, 0.0], [-1.2863, 0.9096, 2.2279]], "atoms_A": [["Mo", 5.146, 0.489, 6.73]]}, "atoms_between_A": [["Mo", 6.434, 2.306, 4.503], ["Mo", 1.288, 0.487, 4.505], ["Mo", 3.859, 1.398, 4.503], ["Mo", 2.575, 2.308, 6.729], ["Mo", -0.001, 1.396, 6.731], ["Mo", 5.143, 0.485, 6.732], ["Mo", 1.289, 0.49, 8.949], ["Mo", 6.423, 2.3, 8.952], ["Mo", 3.867, 1.398, 8.968], ["Mo", 7.706, 1.401, 11.142], ["Mo", 2.59, 2.308, 11.189], ["Mo", 5.147, 0.507, 11.216], ["Mo", 1.254, 0.407, 13.32], ["Mo", 6.473, 2.331, 13.435], ["Mo", 3.927, 1.507, 13.529], ["N", 2.081, 1.71, 14.668], ["Mo", 0.23, 1.5, 15.807], ["Mo", 5.403, 2.318, 15.901], ["Mo", 2.905, 0.405, 16.018], ["Mo", 6.731, 0.498, 18.121], ["Mo", 1.572, 2.3, 18.148], ["Mo", 4.172, 1.394, 18.196], ["Mo", 0.295, 1.389, 20.369], ["Mo", 5.455, 2.291, 20.385], ["Mo", 2.871, 0.482, 20.388], ["Mo", 4.161, 1.387, 22.608], ["Mo", 6.736, 0.475, 22.606], ["Mo", 1.586, 2.298, 22.612]], "upper_crystal": {"fills_the_heights_above_A": 23.724, "vectors_A": [[2.5726, -0.9096, 0.0], [0.0, 2.7287, 0.0], [-1.2863, -0.9096, 2.2279]], "atoms_A": [["Mo", 4.16, 1.387, 22.611]]}}, "run_times": ["r²SCAN relaxation between two leads, in our DFT code, 2 runs (45 to 46 atoms): 91 to 304 s each on 16 vCPUs (AMD EPYC, Intel Xeon).", "r²SCAN relaxation of a bicrystal and its third vector, in our DFT code, 4 runs (78 to 157 atoms): 107 to 285 s each on 32 vCPUs (AMD EPYC, AMD EPYC 9755, Intel Xeon).", "r²SCAN relaxation between two leads, in our DFT code, 2 runs (91 to 181 atoms): 267 to 1,944 s each on 32 vCPUs (AMD EPYC 9755, Intel Xeon).", "r²SCAN transmission in our DFT code, 2 runs (139 to 277 atoms): 194 to 642 s each on one H100.", "PBEsol transmission in our DFT code, 2 runs (139 to 277 atoms): 228 to 598 s each on one H100.", "LAK transmission in our DFT code, 2 runs (139 to 277 atoms): 236 to 840 s each on one H100.", "r²SCAN transmission in our DFT code, 2 runs (69 to 70 atoms): 2,976 to 3,173 s each on 16 vCPUs (AMD EPYC 9755, Intel Xeon 6975P-C).", "PBEsol transmission in our DFT code, 2 runs (69 to 70 atoms): 963 to 1,259 s each on 16 vCPUs (AMD EPYC, AMD EPYC 9R45).", "LAK transmission in our DFT code, 2 runs (69 to 70 atoms): 1,612 to 3,972 s each on 16 vCPUs (AMD EPYC, AMD EPYC 9755).", "r²SCAN relaxation of a bicrystal and its third vector, in our DFT code, 2 runs (39 to 40 atoms): 99 to 130 s each on 16 vCPUs (Intel Xeon 6975P-C, Intel Xeon Platinum 8488C)."]}